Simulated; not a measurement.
{"what": "the Ti 2p XPS line, atom by atom", "series": ["the Ti 2p line in this stack, by the atom's bonds and depth, with typical atoms of the commonest and the most unlike bondings", "the Ti 2p line of Ti in each bonding at an interface, from that of the TiN electrode there, by the stack"], "stack": "orthorhombic Hf₀.₅Zr₀.₅O₂ between TiN(111) electrodes", "model": "The clean cell has 356 atoms and an area of 160 Å², with sides of 15.2 and 10.5 Å. It repeats the electrode and the oxide with no vacuum, so it's a shorted capacitor with two interfaces, whose outer planes of metal are 17.9 Å apart. The electrode is 7 atomic planes of rock-salt TiN(111), ending in Ti. It's strained by +1.6% and +1.3% in the plane, to fit the oxide, which has r²SCAN's lattice. The oxide has its exact formula, with no further oxygen for the electrode. Its interior is polarised across the layers, from interface 2 towards interface 1, and its planes of Hf and Zr alternate. From interface 1 to 2, its planes of 12 cations have 12, 24, 24, 24, 24, 24 and 12 O atoms before, between and after them. The learned potential PET-MAD annealed its faces from 2200 K, with springs that kept the electrode whole and the layers from mixing. r²SCAN took the lowest of 3 such stacks, tried 28 local disturbances on it (none of the last round lowered it by over 0.06 eV), and relaxed its atoms and period. It is one model, and a real interface has many structures.", "method": "XPS binding energies by ΔSCF in VASP 6.6.1, with plane waves to 420 eV and PAW potentials, in the meta-GGA r²SCAN, the meta-GGA LAK and the GGA PBEsol, each self-consistent. A binding energy is the total energy with one core electron taken from one atom, less the ground state's, with the atoms held. The valence electrons relax about the hole. The hole is spherical and has no spin, and the other core electrons are frozen, so there are no multiplets, spin–orbit splittings, satellites or widths. The structures were relaxed beforehand in our DFT code's r²SCAN. The runs have the one k-point (¼, ¼, 0), 0.2 eV of Gaussian smearing and no spin. The electron goes to the Fermi level, so the cell stays neutral. The hole's periodic images are removed by this study's own model of a Gaussian charge between grounded plates, with the oxide's calculated optical permittivity. The metal's electrons screen the hole, partly on its own atom, whose gain is counted in the bands within about 1 eV of the Fermi level. Holes are made only in the metal and within about 5.5 Å of it, since in so small a cell a further one and its images can pull the oxide's conduction band down to the Fermi level. The PAW files are Hf_sv_GW, N, O, Ti_sv and Zr_sv. Where mixing didn't settle, a run went on by direct minimisation, and any error from FEXCP is that first try's.", "known_errors": "Against measurements, this study's HSE06 values (r²SCAN's at metals) were off on average by 0.32 eV (28.4%) in 55 shifts of atoms at interfaces or defects (with the right sign in 50 of the 51 of 0.3 eV or more), 0.33 eV (12.1%) in 16 shifts between layers (with the right sign in 16 of the 16 of 0.3 eV or more) and 0.42 eV (42% of a typical shift of 1 eV) in 38 lines counted from another element's or from a metal's Fermi level. Our marks are 25% with nine right signs in ten for each of the first two groups, and 0.5 eV for the third. By those, the first misses. Without GeO₂'s values, whose miss led us to change Ge's PAW file, the first group was 0.29 eV (26.6%) off, and the first misses. 49 more measured values have no calculated one. A measured peak's assignment to a bonding is itself often inferred, and some were measured on another shell, as Ga's and Ge's 3d. As a test of the frozen core, HSE06's shifts between gas molecules were set against all-electron ΔSCF in PySCF: Ti 2p was, in one shift, 0.29 eV (7%) too large. The oxide's binding energies include this model's interface dipole, and are probably too high: against 18 measurements, such stacks' barriers for electrons in our DFT code's HSE06 were 0.8 eV off on average (25%) with oxidised interfaces and 1.3 eV (42%) with stoichiometric ones, mostly too low. In r²SCAN, in two stacks on Ru, a 4 × 4 mesh of k-points lowered the metal's line by 0.12 to 0.13 eV, which can be most of a metal atom's shift, and six of the oxide's by up to 0.06 eV (6% of a shift of 1 eV). In four stacks, twice the area moved eight of the oxide's lines by −0.07 to +0.12 eV. It raised most those whose hole draws part of an electron into the oxide, as happens where the barrier is low. ", "notes": ["With spin, our DFT code's r²SCAN gives some of the clean stack's atoms moments of up to 0.3 μB, which these runs lack."], "conventions": "A shift is positive where the binding energy is higher, and counts from a layer's mean line in the clean stack: Ti 2p from that of the electrode. A mean line is that of the layer's regular inner atoms, with their mean initial state and the mean screening of up to three of them. In the oxide they are those 3 to 5.5 Å from the metal, which screens them more than it would a thick film, and so unevenly that this zero is uncertain by a few tenths of an eV. A shift's initial-state part is that of the core's Kohn–Sham level in the ground state, and its final-state part is the rest, which comes from how the hole is screened. Each binding energy is calculated as a difference from the same line in a gas, and put on an absolute scale by the measured Ti 2p₃/₂ at 465.4 eV in TiCl₄ (as given in Kahk, Faraday Discuss., 236, 364, 2022). A shift uses no measured value. Bader charges are our DFT code's, in r²SCAN, without the hole. Atoms keep their numbers in the clean stack. A depth counts from the plane that divides two layers, which an interface's own atoms can lie on either side of.", "mean_lines": [{"line": "Ti 2p", "layer": "electrode", "inner_atoms": 40, "of_which_a_hole_counts_in_the_mean": 1, "shift_eV": "the zero", "Ti 2p₃/₂ binding energy from the Fermi level, eV": {"r²SCAN": 455.11, "LAK": 454.98, "PBEsol": 455.56}, "standard_deviation_of_their_initial_state_shifts_in_PBEsol_eV": 0.06}], "atoms_with_a_hole": [{"atom": "Ti92", "place": "2.4 Å into the electrode from the electrode's outer plane at interface 1", "bonds_angstrom": {"N114": 2.113, "N70": 2.131, "N110": 2.132, "N74": 2.135, "N75": 2.138, "N113": 2.143}, "bader_charge": 1.81, "Ti 2p shift, eV": {"r²SCAN": 0.02, "LAK": 0.03, "PBEsol": 0.03}, "parts_of_PBEsol's_shift_eV": {"initial_state": 0.03, "final_state": 0.0}, "Ti 2p₃/₂ binding energy from the Fermi level, eV": {"r²SCAN": 455.14, "LAK": 455.01, "PBEsol": 455.59}}, {"atom": "Ti130", "place": "in the electrode's outer plane at interface 1", "bonds_angstrom": {"O141": 2.001, "N110": 2.057, "N113": 2.06, "N109": 2.067, "O142": 2.114, "O145": 2.223}, "bader_charge": 1.84, "Ti 2p shift, eV": {"r²SCAN": -0.08, "LAK": -0.08, "PBEsol": -0.06}, "parts_of_PBEsol's_shift_eV": {"initial_state": 0.01, "final_state": -0.07}, "Ti 2p₃/₂ binding energy from the Fermi level, eV": {"r²SCAN": 455.04, "LAK": 454.9, "PBEsol": 455.5}}, {"atom": "Ti137", "place": "in the electrode's outer plane at interface 1", "bonds_angstrom": {"N117": 2.051, "N116": 2.074, "N120": 2.1, "O146": 2.306, "Zr162": 3.455}, "bader_charge": 1.21, "Ti 2p shift, eV": {"r²SCAN": -0.61, "LAK": -0.58, "PBEsol": -0.61}, "parts_of_PBEsol's_shift_eV": {"initial_state": -0.62, "final_state": 0.01}, "Ti 2p₃/₂ binding energy from the Fermi level, eV": {"r²SCAN": 454.51, "LAK": 454.4, "PBEsol": 454.95}}, {"atom": "Ti121", "place": "in the electrode's outer plane at interface 1", "bonds_angstrom": {"N120": 2.053, "N101": 2.091, "N104": 2.103, "O150": 2.267, "O151": 2.316, "Zr162": 3.531}, "bader_charge": 1.41, "Ti 2p shift, eV": {"r²SCAN": -0.5, "LAK": -0.51, "PBEsol": -0.46}, "parts_of_PBEsol's_shift_eV": {"initial_state": -0.43, "final_state": -0.03}, "Ti 2p₃/₂ binding energy from the Fermi level, eV": {"r²SCAN": 454.61, "LAK": 454.48, "PBEsol": 455.1}}, {"atom": "Ti10", "place": "in the electrode's outer plane at interface 2", "bonds_angstrom": {"N28": 2.052, "N32": 2.091, "N31": 2.142, "O348": 2.189, "Hf335": 3.456}, "bader_charge": 1.28, "Ti 2p shift, eV": {"r²SCAN": -0.44, "LAK": -0.4, "PBEsol": -0.46}, "parts_of_PBEsol's_shift_eV": {"initial_state": -0.38, "final_state": -0.08}, "Ti 2p₃/₂ binding energy from the Fermi level, eV": {"r²SCAN": 454.68, "LAK": 454.58, "PBEsol": 455.1}}, {"atom": "Ti13", "place": "in the electrode's outer plane at interface 2", "bonds_angstrom": {"N31": 2.051, "N35": 2.08, "N34": 2.082, "O351": 2.24}, "bader_charge": 1.25, "Ti 2p shift, eV": {"r²SCAN": -0.58, "LAK": -0.56, "PBEsol": -0.58}, "parts_of_PBEsol's_shift_eV": {"initial_state": -0.55, "final_state": -0.03}, "Ti 2p₃/₂ binding energy from the Fermi level, eV": {"r²SCAN": 454.54, "LAK": 454.43, "PBEsol": 454.98}}, {"atom": "Ti19", "place": "in the electrode's outer plane at interface 2", "bonds_angstrom": {"N36": 2.021, "N40": 2.078, "N37": 2.095, "O353": 2.119, "O356": 2.271}, "bader_charge": 1.51, "Ti 2p shift, eV": {"r²SCAN": -0.39, "LAK": -0.38, "PBEsol": -0.39}, "parts_of_PBEsol's_shift_eV": {"initial_state": -0.32, "final_state": -0.07}, "Ti 2p₃/₂ binding energy from the Fermi level, eV": {"r²SCAN": 454.73, "LAK": 454.6, "PBEsol": 455.18}}], "agreement_of_the_functionals_on_those_shifts": {"margin": 0.1, "all methods": {"on_each_atom's_sign": {"agree": 5, "disagree": 0, "too_close_to_tell": 2}, "on_each_pair's_order": {"agree": 14, "disagree": 0, "too_close_to_tell": 7}}, "LAK against r²SCAN": {"on_each_atom's_sign": {"agree": 5, "disagree": 0, "too_close_to_tell": 2}, "on_each_pair's_order": {"agree": 15, "disagree": 0, "too_close_to_tell": 6}, "mean_difference": 0.0143, "mean_absolute_difference_as_percent_of_the_mean_size": 4.6, "mean_absolute_difference_in_changes_between_atoms_as_percent_of_their_mean_size": 7.3}, "PBEsol against r²SCAN": {"on_each_atom's_sign": {"agree": 5, "disagree": 0, "too_close_to_tell": 2}, "on_each_pair's_order": {"agree": 15, "disagree": 0, "too_close_to_tell": 6}, "mean_difference": 0.00714, "mean_absolute_difference_as_percent_of_the_mean_size": 3.4, "mean_absolute_difference_in_changes_between_atoms_as_percent_of_their_mean_size": 7.7}}, "PBEsol's initial-state shifts of all the Ti atoms, with no hole": [{"layer": "electrode", "bonded_to": "three N, one Hf and one O", "atoms": 3, "mean_eV": -0.52, "range_eV": [-0.7, -0.38]}, {"layer": "electrode", "bonded_to": "six N", "atoms": 40, "mean_eV": 0.0, "range_eV": [-0.14, 0.11]}, {"layer": "electrode", "bonded_to": "three N and one O", "atoms": 2, "mean_eV": -0.61, "range_eV": [-0.67, -0.55]}, {"layer": "electrode", "bonded_to": "three N and two O", "atoms": 24, "mean_eV": -0.24, "range_eV": [-0.39, -0.02]}, {"layer": "electrode", "bonded_to": "three N and three O", "atoms": 3, "mean_eV": 0.02, "range_eV": [0.01, 0.04]}, {"layer": "electrode", "bonded_to": "three N, two O and one Zr", "atoms": 2, "mean_eV": -0.44, "range_eV": [-0.46, -0.43]}, {"layer": "electrode", "bonded_to": "three N, one O and one Zr", "atoms": 6, "mean_eV": -0.57, "range_eV": [-0.69, -0.31]}], "median minutes for one hole on 32 CPUs, with each functional starting from the last one's orbitals": {"PBEsol": 25.7, "r²SCAN": 21.2, "LAK": 23.1}, "run_times": ["single points of the ground state in VASP, in PBEsol, then r²SCAN, then LAK (356 atoms): 5,286 s on 32 vCPUs (AMD EPYC).", "single points with a core hole in VASP, in PBEsol, then r²SCAN, then LAK, 7 runs (356 atoms): 2,499 to 5,931 s each on 32 vCPUs (AMD EPYC, Intel Xeon)."]}